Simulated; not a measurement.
{"material": "amorphous Al₀.₆Sr₀.₄O₁.₃ on GaN", "family": "amorphous insulators on GaN and silicon carbide", "design": {"channel": "GaN", "host": "Al", "guest": "Sr", "share": 0.4, "nitrogen": 0}, "what": "one cell of amorphous Al₀.₆Sr₀.₄O₁.₃", "formula": "Al30Sr20O65", "method": "Quenched from the melt with the learned potential PET-MAD, which also gave the vibrations, and relaxed with its cell in r²SCAN (our DFT code). The gap with vibrations is from one snapshot, so its difference from the gap at rest is noisy. A gap is at Γ. It passes over one filled level for every 20 anions, and up to as many empty ones that are spread over fewer than ten atoms. Our DFT code is version 0.2.0, and VASP is version 6.6.1, in our patched build r10. PET-MAD gives forces in two ways, as the gradient of its energy and by a quicker direct prediction, which needn't agree with it. This cell was quenched with the gradient, and the glasses in the method's own check against measurements with the direct forces. The optical permittivity is from r²SCAN in VASP.", "check_against_measurements": {"summary": "Barriers for holes were compared with 18 photoemission values from three groups, mostly of simple oxides on GaN. A change of insulator within one group's values was 0.63 eV off, against 1.03 eV for predicting no change, but among the metal oxides alone it was hardly better than predicting no change. Barriers for electrons failed the same check (1.6 eV off, no better than no change), and oxynitrides, the interface's own dipole and the other properties are unchecked.", "properties": {"barrier for holes": {"bar": "missed, with an error in a change of 0.63 eV, where 0.5 was allowed and predicting no change gives 1.03", "least_change_taken_as_resolved": "0.65 eV"}}, "failed": {"barrier for electrons": "an error in a change of 1.63 eV, against a bar of 0.50 and 1.60 for predicting no change"}}, "known_limit": "Against 12 measured cases on GaN and SiC, ten of this method's conduction edges were within about 0.8 eV, as often high as low. MgO's was about 3 eV too low, and that of an oxide of Al and Ti 1.5 eV too high. So a change in the barrier for electrons between insulators was no better than predicting none.", "caveats": ["By our own rule, a cell is partly crystallised if its cations' strongest Bragg peak is over half a perfect crystal's. Glassy ones have 0.15 to 0.4 of it, and some lie between.", "The hybrid's gaps of these glasses can miss those of real films by about 2 eV either way. Silica's is 9.9 eV against a measured 8.9 (Afanas'ev and Stesmans, 2000), and MgO's barriers on GaN are 2.3 eV for holes and 0.1 for electrons, against a measured 1.2 and 2.8 (Supardan and colleagues, 2019)."], "quench_ps": 13.8, "partly_crystallised": false, "density_g_cm3": 3.563, "optical_permittivity_zz": 2.79, "gap_ev": {"r2scan": 3.804, "hse06": 4.795, "dielectric_dependent_pbe0": 6.527, "dielectric_dependent_pbe0_with_vibrations": 6.216}, "cations": {"Al": {"anions_around": 4.1, "median_bond_angstrom": 1.769}, "Sr": {"anions_around": 6.3, "median_bond_angstrom": 2.565}}, "largest_force_left_ev_angstrom": 0.058, "structure_from_learned_potential": {"lattice_angstrom": [[11.883, 0.0, 0.0], [0.0, 11.883, 0.0], [0.0, 0.0, 11.883]], "sites_fractional": [["O", 0.2007, 0.6289, 0.3548], ["O", 0.0452, 0.7728, 0.4502], ["O", 0.1049, 0.703, 0.8212], ["O", 0.1731, 0.4751, 0.794], ["Al", 0.8226, 0.2684, 0.4652], ["O", 0.9808, 0.661, 0.1577], ["O", 0.733, 0.6675, 0.0924], ["Al", 0.7168, 0.9669, 0.4094], ["Sr", 0.1112, 0.5596, 0.0058], ["Al", 0.9685, 0.0277, 0.2881], ["O", 0.0901, 0.2356, 0.7864], ["Al", 0.8595, 0.0069, 0.8858], ["Al", 0.987, 0.2695, 0.2191], ["Sr", 0.7023, 0.859, 0.7025], ["Al", 0.5184, 0.6756, 0.5491], ["O", 0.4173, 0.1925, 0.4872], ["Al", 0.8967, 0.5404, 0.5584], ["Sr", 0.5205, 0.8677, 0.2295], ["Al", 0.0649, 0.8978, 0.5184], ["Al", 0.0972, 0.5883, 0.7282], ["O", 0.2986, 0.2943, 0.9424], ["O", 0.9956, 0.9646, 0.6292], ["O", 0.498, 0.3588, 0.2399], ["O", 0.0524, 0.9979, 0.4046], ["Al", 0.3041, 0.2588, 0.5574], ["Al", 0.9928, 0.7801, 0.8865], ["O", 0.5287, 0.2955, 0.6512], ["O", 0.8854, 0.8686, 0.8442], ["O", 0.7913, 0.6132, 0.3179], ["O", 0.8769, 0.3075, 0.8887], ["O", 0.5033, 0.5883, 0.0583], ["Al", 0.551, 0.1834, 0.5564], ["O", 0.8413, 0.4045, 0.5283], ["Sr", 0.6417, 0.4376, 0.5536], ["Sr", 0.8326, 0.5158, 0.8349], ["O", 0.5779, 0.8198, 0.0337], ["Sr", 0.1523, 0.7908, 0.2217], ["Al", 0.1997, 0.1175, 0.2074], ["O", 0.3477, 0.8247, 0.3199], ["O", 0.823, 0.0167, 0.3071], ["O", 0.6751, 0.234, 0.4823], ["O", 0.6841, 0.4315, 0.7511], ["O", 0.2684, 0.073, 0.3282], ["O", 0.7699, 0.9813, 0.5451], ["Al", 0.1137, 0.6449, 0.4747], ["Sr", 0.7211, 0.1379, 0.1574], ["O", 0.2091, 0.9443, 0.5405], ["Sr", 0.3622, 0.1063, 0.992], ["O", 0.0564, 0.1422, 0.2437], ["O", 0.7544, 0.0096, 0.9932], ["Sr", 0.3292, 0.5167, 0.6429], ["Sr", 0.6067, 0.5306, 0.2469], ["Al", 0.6121, 0.9574, 0.988], ["Sr", 0.8377, 0.8015, 0.2216], ["O", 0.1694, 0.6328, 0.6103], ["Sr", 0.6967, 0.2339, 0.8079], ["O", 0.1934, 0.0277, 0.0895], ["O", 0.9068, 0.1832, 0.5521], ["O", 0.2819, 0.2303, 0.1599], ["O", 0.8895, 0.2912, 0.3305], ["Al", 0.3644, 0.5967, 0.114], ["Al", 0.2126, 0.3352, 0.0749], ["O", 0.2861, 0.4674, 0.095], ["Al", 0.4414, 0.2997, 0.7705], ["O", 0.6829, 0.3001, 0.0239], ["O", 0.7957, 0.6467, 0.5594], ["O", 0.8241, 0.0748, 0.759], ["O", 0.0984, 0.3348, 0.9741], ["O", 0.8646, 0.4724, 0.0622], ["O", 0.6388, 0.6277, 0.8698], ["O", 0.5285, 0.0607, 0.6378], ["Sr", 0.0489, 0.3328, 0.5904], ["O", 0.2693, 0.6969, 0.0635], ["Al", 0.199, 0.3314, 0.8352], ["Al", 0.8688, 0.6179, 0.0686], ["Al", 0.3397, 0.6852, 0.3635], ["Sr", 0.4879, 0.3717, 0.0322], ["O", 0.0148, 0.5356, 0.4698], ["O", 0.4636, 0.4333, 0.8315], ["Al", 0.8238, 0.3369, 0.0262], ["Sr", 0.4603, 0.1713, 0.2922], ["O", 0.4038, 0.6028, 0.2577], ["Al", 0.6122, 0.6788, 0.0049], ["O", 0.3809, 0.6655, 0.5012], ["Al", 0.4792, 0.043, 0.7755], ["O", 0.2618, 0.3865, 0.5037], ["O", 0.5771, 0.96, 0.8459], ["O", 0.4889, 0.1799, 0.8446], ["Al", 0.73, 0.6826, 0.4309], ["Sr", 0.2942, 0.4233, 0.3079], ["O", 0.5236, 0.578, 0.6599], ["Al", 0.0032, 0.2343, 0.9109], ["O", 0.5834, 0.0167, 0.363], ["O", 0.3032, 0.2883, 0.7115], ["Sr", 0.4212, 0.9305, 0.5027], ["O", 0.9872, 0.0804, 0.9451], ["O", 0.5559, 0.8097, 0.5824], ["Sr", 0.2718, 0.8087, 0.8966], ["O", 0.5376, 0.0398, 0.0925], ["Al", 0.5746, 0.523, 0.7868], ["O", 0.7095, 0.8206, 0.3747], ["O", 0.993, 0.9388, 0.1702], ["O", 0.3409, 0.9942, 0.8115], ["Al", 0.0587, 0.9857, 0.0437], ["Al", 0.8755, 0.054, 0.6178], ["Al", 0.1846, 0.0592, 0.447], ["O", 0.0868, 0.8656, 0.9653], ["O", 0.9269, 0.6602, 0.9409], ["O", 0.598, 0.6133, 0.4393], ["Sr", 0.9499, 0.5037, 0.2875], ["O", 0.0985, 0.3667, 0.1969], ["O", 0.9671, 0.5304, 0.6902], ["O", 0.1839, 0.1714, 0.542], ["O", 0.8998, 0.239, 0.1052], ["Sr", 0.1604, 0.0546, 0.7189]]}, "structure_after_r2scan": {"lattice_angstrom": [[11.73, -0.221, 0.019], [-0.221, 11.936, 0.053], [0.019, 0.053, 11.992]], "sites_fractional": [["O", 0.1976, 0.6325, 0.3551], ["O", 0.0484, 0.7754, 0.4565], ["O", 0.1076, 0.7059, 0.824], ["O", 0.1708, 0.4791, 0.798], ["Al", 0.8246, 0.2723, 0.4753], ["O", 0.9833, 0.6574, 0.1533], ["O", 0.7345, 0.6734, 0.094], ["Al", 0.7208, 0.9619, 0.4074], ["Sr", 0.1139, 0.5616, 0.0048], ["Al", 0.9743, 0.0257, 0.2891], ["O", 0.0792, 0.2386, 0.7882], ["Al", 0.8615, 0.0004, 0.8858], ["Al", 0.9861, 0.2706, 0.2278], ["Sr", 0.704, 0.8609, 0.7012], ["Al", 0.5213, 0.6779, 0.5479], ["O", 0.4146, 0.1782, 0.4722], ["Al", 0.8988, 0.5408, 0.5647], ["Sr", 0.5224, 0.8605, 0.2194], ["Al", 0.0679, 0.9026, 0.5198], ["Al", 0.0989, 0.5921, 0.732], ["O", 0.2947, 0.2965, 0.9421], ["O", 0.9978, 0.9679, 0.6291], ["O", 0.4957, 0.3626, 0.24], ["O", 0.0551, 0.003, 0.4075], ["Al", 0.3231, 0.2654, 0.5569], ["Al", 0.992, 0.7751, 0.8894], ["O", 0.48, 0.3047, 0.6247], ["O", 0.8851, 0.8627, 0.8487], ["O", 0.7979, 0.611, 0.3215], ["O", 0.8693, 0.2992, 0.9021], ["O", 0.5066, 0.5858, 0.0596], ["Al", 0.5423, 0.1885, 0.5504], ["O", 0.8389, 0.4058, 0.5392], ["Sr", 0.6385, 0.4404, 0.5535], ["Sr", 0.8293, 0.4993, 0.8375], ["O", 0.5733, 0.8138, 0.0171], ["Sr", 0.16, 0.7928, 0.2173], ["Al", 0.2, 0.1197, 0.2032], ["O", 0.3523, 0.8247, 0.3187], ["O", 0.8277, 0.0121, 0.3056], ["O", 0.6724, 0.2405, 0.49], ["O", 0.6692, 0.4143, 0.7528], ["O", 0.2686, 0.0716, 0.3201], ["O", 0.7706, 0.9832, 0.5428], ["Al", 0.117, 0.6498, 0.4793], ["Sr", 0.7184, 0.1185, 0.1576], ["O", 0.2148, 0.9523, 0.5393], ["Sr", 0.3631, 0.1113, 0.9882], ["O", 0.0569, 0.1442, 0.2404], ["O", 0.7526, 0.0053, 0.9889], ["Sr", 0.33, 0.5176, 0.6429], ["Sr", 0.6086, 0.5345, 0.247], ["Al", 0.6077, 0.9532, 0.9793], ["Sr", 0.846, 0.7951, 0.2262], ["O", 0.173, 0.6356, 0.6137], ["Sr", 0.6961, 0.216, 0.8202], ["O", 0.1955, 0.0315, 0.0863], ["O", 0.9075, 0.1877, 0.5604], ["O", 0.2834, 0.235, 0.1568], ["O", 0.9028, 0.2971, 0.3472], ["Al", 0.3671, 0.5993, 0.1132], ["Al", 0.21, 0.3371, 0.0749], ["O", 0.287, 0.4702, 0.0925], ["Al", 0.4292, 0.3058, 0.7672], ["O", 0.6715, 0.2835, 0.0282], ["O", 0.7971, 0.6434, 0.561], ["O", 0.8266, 0.0667, 0.7597], ["O", 0.0935, 0.3341, 0.9766], ["O", 0.8459, 0.4694, 0.0664], ["O", 0.645, 0.6159, 0.8723], ["O", 0.5258, 0.0694, 0.6353], ["Sr", 0.0609, 0.335, 0.5853], ["O", 0.2752, 0.7004, 0.0643], ["Al", 0.1927, 0.3344, 0.837], ["Al", 0.8663, 0.6138, 0.0682], ["Al", 0.3409, 0.685, 0.3625], ["Sr", 0.485, 0.3768, 0.031], ["O", 0.0175, 0.5366, 0.4764], ["O", 0.4521, 0.4382, 0.827], ["Al", 0.8133, 0.3298, 0.0372], ["Sr", 0.4632, 0.1696, 0.2834], ["O", 0.4058, 0.6076, 0.2561], ["Al", 0.6162, 0.6759, 0.0014], ["O", 0.3826, 0.6654, 0.4987], ["Al", 0.4748, 0.0484, 0.7704], ["O", 0.2764, 0.39, 0.5004], ["O", 0.5767, 0.972, 0.8391], ["O", 0.4846, 0.1876, 0.8321], ["Al", 0.7359, 0.6792, 0.4326], ["Sr", 0.3002, 0.4205, 0.3051], ["O", 0.5292, 0.5832, 0.6611], ["Al", 0.9984, 0.2318, 0.9132], ["O", 0.5911, 0.0109, 0.3501], ["O", 0.287, 0.2909, 0.7153], ["Sr", 0.4245, 0.9311, 0.4946], ["O", 0.9859, 0.0782, 0.951], ["O", 0.5559, 0.8132, 0.5815], ["Sr", 0.2743, 0.8143, 0.8973], ["O", 0.5319, 0.0285, 0.0842], ["Al", 0.5733, 0.5194, 0.7852], ["O", 0.7159, 0.8159, 0.3774], ["O", 0.0, 0.9357, 0.1751], ["O", 0.3366, 0.9985, 0.8119], ["Al", 0.0593, 0.9827, 0.045], ["Al", 0.8783, 0.0548, 0.6184], ["Al", 0.193, 0.0663, 0.4453], ["O", 0.085, 0.8614, 0.9718], ["O", 0.9255, 0.6499, 0.9387], ["O", 0.5988, 0.6126, 0.4407], ["Sr", 0.9613, 0.5074, 0.292], ["O", 0.1001, 0.3682, 0.1969], ["O", 0.9652, 0.5349, 0.6964], ["O", 0.1929, 0.1788, 0.5373], ["O", 0.8872, 0.2407, 0.1238], ["Sr", 0.1648, 0.0676, 0.714]]}, "run_times": ["r²SCAN and HSE06 on the channel's crystal in our DFT code (4 atoms): 11 s on 16 vCPUs (Intel Xeon).", "melt and quench of the insulator on the channel with PET-MAD, 10 runs (299 atoms): 1,103 to 1,937 s each on 16 vCPUs (AMD EPYC).", "r²SCAN relaxation of the stack in our DFT code, 10 runs (389 atoms): 391 to 664 s each on 16 vCPUs (AMD EPYC, Intel Xeon).", "melt, quench and vibrations of the glass with PET-MAD, on its energy's gradient, 6 runs (115 atoms): 4,241 to 4,320 s each on 4 vCPUs (AMD EPYC).", "r²SCAN relaxation of the glass in our DFT code, 6 runs (115 atoms): 135 to 462 s each on 16 vCPUs (AMD EPYC, Intel Xeon).", "levels of the glass in our DFT code, once with HSE06 and twice with dielectric-dependent PBE0, 6 runs (115 atoms): 207 to 743 s each on 16 vCPUs (AMD EPYC, Intel Xeon)."]}